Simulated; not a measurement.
{"formula": "P2Te2O9", "space_group": "Cc", "property": "Seebeck coefficient against doping and temperature", "of": {"carriers": "electrons"}, "method": {"name": "Boltzmann equation at a constant relaxation time, on HSE06's bands with spin–orbit coupling, as our own script fitted them to its levels and r²SCAN's", "program": "The DFT code and BoltzTraP2 26.3.1", "known_error": "In our only tests with gaps over 1 eV in r²SCAN, on three oxides and TiCoSb, whose gaps reach 2.2 eV, it fell short of all 14 measured coefficients, typically by a third. Our checks add no k-points between the lines that a note describes, so a value can occasionally be off by several times what they show, above all where many bands cross near an edge, as in a supercell."}, "notes": ["Each mass is that of one parabolic band with as many electrons and the same conductivity or Seebeck coefficient.", "The values without an axis are for grains of all orientations side by side. In so low a symmetry the axes are the conductivity's principal ones, which are found anew at each doping and temperature.", "While one sign of carrier conducts, the coefficient depends on how the relaxation time changes with energy, and not on its length. The second set of values has scattering in proportion to the density of states, which in doped crystals missed measurements by more, nearly always falling short, and sometimes had the wrong sign.", "The highest power factor is sought among the dopings of 10¹⁷ to 10²¹ per cm³ that give the coefficient the carriers' own sign, and leave the Fermi level within 0.5 eV of the gap.", "Doping only moves the Fermi level in the static crystal's bands, which is crude at 10²¹ per cm³. Phonon drag and polarons are left out, and whether the crystal can be so doped or so heated isn't calculated.", "The remaining notes are on the crystal's structure and ground state.", "The gap in r²SCAN is typically 20 to 30% too narrow, by our tests.", "With spin–orbit coupling a gap in r²SCAN is usually too narrow, so it needn't be nearer the real one than the gap without."], "caution": "Some of these results are doubtful; see the notes after them.", "values": {"net_doping_per_cm3": [1e+18, 1e+19, 1e+20, 1e+21], "seebeck_coefficient_microvolt_per_K": {"300 K": [-690, -492, -295, -112], "600 K": [-756, -558, -359, -164], "900 K": [-779, -581, -382, -181]}, "seebeck_coefficient_with_scattering_by_density_of_states_microvolt_per_K": {"300 K": [-659, -461, -265, -88], "600 K": [-732, -534, -336, -145], "900 K": [-762, -564, -366, -166]}, "seebeck_coefficient_by_axis_microvolt_per_K": {"best conducting": {"300 K": [-698, -500, -304, -130], "600 K": [-769, -571, -373, -176], "900 K": [-789, -590, -392, -189]}, "second": {"300 K": [-668, -470, -270, -59], "600 K": [-703, -505, -305, -97], "900 K": [-726, -527, -328, -200]}, "third": {"300 K": [null, null, null, -142], "600 K": [-786, -587, -389, -190], "900 K": [-801, -602, -404, -122]}}, "conductivity_over_relaxation_time_1e18_per_ohm_m_s": {"300 K": [0.0051, 0.051, 0.5, 4.3], "600 K": [0.0041, 0.041, 0.4, 3.7], "900 K": [0.0033, 0.033, 0.33, 3.0]}, "conductivity_over_relaxation_time_by_axis_1e18_per_ohm_m_s": {"best conducting": {"300 K": [0.0085, 0.085, 0.83, 7.7], "600 K": [0.0075, 0.075, 0.75, 7.2], "900 K": [0.0065, 0.065, 0.65, 6.1]}, "second": {"300 K": [0.005, 0.05, 0.49, 3.5], "600 K": [0.0029, 0.029, 0.28, 2.1], "900 K": [0.0018, 0.018, 0.18, 1.6]}, "third": {"300 K": [null, null, null, 1.7], "600 K": [0.0017, 0.017, 0.17, 1.8], "900 K": [0.0016, 0.016, 0.16, 1.4]}}, "fermi_level_above_the_conduction_band_bottom_eV": {"300 K": [-0.15, -0.09, -0.03, 0.06], "600 K": [-0.35, -0.23, -0.11, 0.03], "900 K": [-0.57, -0.39, -0.21, -0.01]}, "conductivity_mass_in_electron_masses": {"300 K": [5.6, 5.6, 5.7, 6.5], "600 K": [6.9, 6.9, 7.0, 7.7], "900 K": [8.5, 8.5, 8.6, 9.3]}, "seebeck_mass_in_electron_masses": {"300 K": [4.6, 4.6, 4.5, 4.2], "600 K": [3.8, 3.8, 3.8, 3.5], "900 K": [3.0, 3.0, 3.0, 2.7]}, "highest_power_factor_over_relaxation_time_1e10_W_per_m_K2_s": {"300 K": 6.2, "600 K": 10, "900 K": 10}, "doping_at_that_power_factor_per_cm3": {"300 K": 5e+20, "600 K": 8e+20, "900 K": 9e+20}, "seebeck_coefficient_at_that_power_factor_microvolt_per_K": {"300 K": -168, "600 K": -183, "900 K": -195}, "gap_of_these_bands_eV": 4.92}, "structure": {"cell": {"a": 5.373, "b": 13.675, "c": 9.606, "beta": 103.4}, "sites": [["P", "4a", 0, 0.0971, 0], ["P", "4a", 0.0588, 0.1832, 0.5913], ["Te", "4a", 0.0252, 0.4697, 0.0574], ["Te", "4a", 0.256, 0.2104, 0.2947], ["O", "4a", 0.0051, 0.2039, 0.9519], ["O", "4a", 0.0103, 0.1909, 0.4268], ["O", "4a", 0.0411, 0.2831, 0.6618], ["O", "4a", 0.0736, 0.0934, 0.1651], ["O", "4a", 0.1932, 0.0352, 0.9415], ["O", "4a", 0.2297, 0.4455, 0.4416], ["O", "4a", 0.3296, 0.1407, 0.6469], ["O", "4a", 0.3566, 0.3842, 0.1314], ["O", "4a", 0.4754, 0.1082, 0.3872]], "relaxed_in": "r²SCAN", "starting_structure": "a measured one from the Crystallography Open Database"}, "ground_state": {"method": "r²SCAN", "program": "dft", "energy_above_hull_meV_per_atom": 0, "magnetic_order": "none"}, "notes_on_the_results": {"notes": ["The electrons are so heavy that they may hop rather than move in bands, which the calculation assumes.", "The bands are r²SCAN's, corrected by a fit to HSE06's own levels at 36 k-points. Near the edges the fit misses a point that is left out of it by about 2 meV, on average.", "The bands have a gap of 4.92 eV, against a gap of 4.08 eV in r²SCAN with spin–orbit coupling.", "Within 0.3 eV of their bottom, the conduction bands have minima at a point near k = (0.1, 0.99, 0.31) (2 valleys, in one spin–orbit branch), at the zone-boundary point k = (0, 1, 0) (one valley, in one spin–orbit branch, 0.01 eV higher), at Γ (one valley, in one spin–orbit branch, 0.09 eV higher) and at the zone-boundary point k = (0, 1, 0.5) (one valley, in one spin–orbit branch, 0.10 eV higher). Here k is in the reciprocal axes of the conventional cell. Valleys with a barrier of under 15 meV between them count as one. Where the coupling parts the spins, a valley that is named for a point may lie beside it. Where two bands cross, the interpolation can make the crossing look like a valley.", "The sums count the calculated bands' states within 1.2 eV of the band edges, with BoltzTraP2's limit on the Fermi function's argument (fd._FD_XMAX) set to 60. For the second set, our script finds the mean squared velocity at each energy in bins of 0.005 meV, on up to eight randomly shifted k-meshes.", "BoltzTraP2 interpolated the bands from 359 k-points that symmetry leaves distinct, and misses further points near the edges by about 1 meV. The crystal's lattice planes lie up to 9.3 Å apart, so each k-point near a band edge was put on a line of 12 across the zone, at right angles to those planes. As a check, the sums were repeated with lines of half as many, and with a Fourier series that is smoother from one line to the next, each time with other random shifts. That changes the given tables of Seebeck coefficients and conductivities by 5% or less, with a coefficient's size taken as at least 86 μV/K and at most 500. Any that it changes by over 5%, or doesn't give, is null, as is an axis's coefficient wherever its conductivity is. So is any mass or power factor that rests on one, or itself changes by over 10%, or whose best doping isn't settled."]}, "run_times": {"this_property": ["r²SCAN+SOC single point with band energies, 4 runs (26 atoms, 30 k-points): from 24 s (bands at 6 k-points) to 73 s (bands at 67 k-points) on 16 vCPUs (AMD EPYC), summing to 3.0 min.", "Gaussian-process model of a hybrid's correction to the bands, 3 runs: 1 to 2 s each on 4 vCPUs (AMD EPYC), summing to 5 s.", "HSE06+SOC single point with band energies, 3 runs (26 atoms, 12 k-points, light settings): from 1.9 min (bands at 9 k-points) to 2.6 min (bands at 12 k-points) on 32 vCPUs (AMD EPYC), summing to 6.8 min.", "r²SCAN+SOC single point with band energies, 4 runs (26 atoms, 30 k-points, bands at 63 k-points): 2.5 to 7.8 min each on 16 vCPUs (Intel Xeon), summing to 21 min.", "BoltzTraP2, band interpolation and Boltzmann transport, 3 runs (26 atoms, 22 bands): from 22 s to 29 s (both of those: 359 irreducible k-points) on 4 vCPUs (AMD EPYC), summing to 76 s.", "BoltzTraP2, band interpolation and search for valleys (26 atoms, 22 bands, 113 irreducible k-points): 3 s on 4 vCPUs (AMD EPYC).", "Together these used 10 vCPU-hours."]}}